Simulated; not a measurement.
{"formula": "NbO2F", "space_group": "Ima2", "property": "orbital make-up of the electronic states", "method": {"name": "r²SCAN, with Löwdin's projections of the states", "program": "our DFT code", "known_error": "In our tests on 61 crystals, our DFT code and VASP agreed within 0.05 eV on a centre and 1 point on a share nine times in ten, but another choice of orbitals often changes a share by 10 to 60% of itself, and typically moves a centre by 0.1 eV, or by 0.3 for an early metal's d and 0.7 for a metal's p."}, "notes": ["Our DFT code projects the states on free atoms' orbitals, made orthogonal by Löwdin's method, and our own script averages over energy, so counts and shares are approximate.", "A shell's centre is the mean energy of the middle 80% of its filled states, over all its element's atoms, and its marks are the means around their 10% and 90% points. Its count includes its share of the bonds, so a formally empty shell has one too.", "What a shell has below the lowest energy that is counted, as in the 2s bands of N, O and F, is left out, so its count can be short.", "Energies are from the valence-band top, and states are counted down to −12 eV. A shell may have gaps between its marks, so its centre is a mean and needn't be a level. Weight in a distant band can pull a mark far out, and the centre too.", "The shares of the highest filled and the lowest empty state are means over any states that are degenerate with them. Those within 0.3 eV can differ, since a flatter band nearby can outweigh that state.", "The rest of the states lies in shells that aren't named, such as most elements' outer s, or in no orbital, as between the atoms. Most metals' empty p shells aren't projected on, so their neighbours' counts and shares take in part of that weight.", "The remaining notes are on the crystal's structure and ground state.", "The gap in r²SCAN is typically 20 to 30% too narrow, by our tests."], "structure": {"cell": {"a": 5.625, "b": 5.569, "c": 7.643}, "sites": [["Nb", "4b", 0.25, 0.218, 0], ["O", "4a", 0, 0, 0.0402], ["O", "4b", 0.25, 0.1971, 0.7618], ["F", "4a", 0, 0, 0.4856]], "relaxed_in": "r²SCAN", "starting_structure": "a calculated one from the Alexandria database"}, "values": {"filled_shells": {"Nb 4d": {"electrons_per_atom": 2.4, "centre_eV": -3.52, "lower_mark_eV": -5.5, "upper_mark_eV": -1.4}, "O 2p": {"electrons_per_atom": 4.8, "centre_eV": -2.01, "lower_mark_eV": -4.3, "upper_mark_eV": -0.4}, "F 2p": {"electrons_per_atom": 5.6, "centre_eV": -3.58, "lower_mark_eV": -5.5, "upper_mark_eV": -2.0}}, "shares_within_0.3_eV_of_the_valence_band_top_percent": {"O 2p": 93, "F 2p": 4, "Nb 4d": 2, "the rest": 1}, "shares_within_0.3_eV_of_the_conduction_band_bottom_percent": {"Nb 4d": 95, "O 2p": 3, "F 2p": 1, "the rest": 2}, "shares_of_the_highest_filled_state_percent": {"O 2p": 93, "F 2p": 4, "Nb 4d": 2, "the rest": 1}, "shares_of_the_lowest_empty_state_percent": {"Nb 4d": 97, "O 2p": 2, "the rest": 1}}, "ground_state": {"method": "r²SCAN", "program": "our DFT code", "energy_above_hull_meV_per_atom": 37, "magnetic_order": "none"}, "notes_on_the_results": {"notes": ["The remaining notes are on the crystal's structure and ground state.", "The crystal lies 37 meV per atom above another structure of this formula, one from our own calculations in space group P3_121."]}, "run_times": {"this_property": ["Our DFT code, r²SCAN single point with density of states (8 atoms, 7×7×7 k-mesh, 14×14×14 k-mesh for the density of states): 20 s on 16 vCPUs (AMD EPYC)."]}}